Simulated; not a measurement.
{"material": "P6₃/mcm Zr₅Si₃(10-10) on Cmce CoGe₂(201)", "family": "joints between two conductors", "design": {"substrate": "CoGe2", "film": "Zr5Si3", "fit": 1}, "method": "One abrupt interface between two stoichiometric slabs in vacuum, at 0 K, with the film strained to the substrate. Each crystal was relaxed beforehand in r²SCAN+rVV10 in VASP. The learned potential PET-MAD ranked its faces and endings, and with D3 chose the arrangement, and but for a ferromagnet set the film's thinning and inner displacements and each slab's far face, which DFT holds as they are. r²SCAN+rVV10 in our DFT code (PAW, 480 eV, dipole correction) relaxed up to 6 Å on each side of the interface, and the same atoms of each slab alone, for up to three pairs of endings. The values are those of the pair with the highest work of separation less what its two cuts cost in the potential.", "check_against_measurements": {"summary": "The works were compared with published values for 30 pairs. The 6 pairs of solid elements, whose values rest on estimated surface energies, were 0.27 J/m² off (root mean square), but the 24 of a metal on a carbide, nitride or boride, mostly measured as liquid drops and then raised by 28% (the median by which the solid metals' calculated surface energies exceed their liquids' measured surface tensions), were 1.3 J/m² too high on average, and their differences hardly beat predicting none (1.15 against 1.26 J/m²). The work functions of 41 faces, nearly all of elements, were 0.31 eV off, and 0.11 eV too low on average. Works between other compounds, and the distance, are unchecked. About a fifth of the library was added after this comparison: most of its magnets, ordered alloys and semimetals, every crystal of over 24 atoms, and those with Pr, Nd or a noble gas.", "properties": {"work of separation": {"bar": "missed, with an error in a change of 1.18 J/m², against a bar of 0.45 and 1.44 for predicting no change", "least_change_taken_as_resolved": "1.45 J/m²"}, "contact potential": {"bar": "missed, with an error in a change of 0.41 eV, against a bar of 0.30 and 0.82 for predicting no change", "least_change_taken_as_resolved": "0.45 eV"}}}, "known_limit": "Where a line on other endings gives only their values, their warnings weren't printed. Such an ending may have a field, charge in its bands, next to no gap or rearranged atoms, as about half of those in a test of junctions did.", "warnings": ["Nothing tests whether the two crystals would react, or whether this interface could be grown. Other faces, endings or oxygen contents can give very different values."], "substrate": {"formula": "CoGe2", "space_group": "Cmce", "lattice_lengths_A": [10.748, 5.582, 5.584], "face": "(201)", "cells_in_the_ending": 1, "outer_planes_before_relaxing": "CoGe, CoGe₂ at 0.4 Å, Ge at 0.7 Å, CoGe at 2.1 Å", "bare_work_function_eV": 4.83}, "film": {"formula": "Zr5Si3", "space_group": "P6_3/mcm", "lattice_lengths_A": [7.985, 7.985, 5.552], "face": "(10-10)", "cells_in_the_ending": 1, "outer_planes_before_relaxing": "Zr₂, Zr₂ at 0.5 Å, Si₂ at 0.9 Å, Si₂ at 2.5 Å", "bare_work_function_eV": 3.65}, "fit": "2 cells of Zr₅Si₃(10-10) on 2 of CoGe₂(201), with [0001] along [010], in 86.5 Å² and 136 atoms; the film is strained by +0.5% and −2.9% in the plane and +0.9% along its normal", "values": {"work_of_separation_J_per_m2": 3.52, "shortest_distance_across_A": 2.44, "contact_potential_eV": -1.18}, "standard_errors": {}, "definitions": {"work_of_separation_J_per_m2": "The energy to part the interface into two relaxed slabs, with the film still strained.", "shortest_distance_across_A": "The shortest distance between an atom of the substrate and one of the film.", "contact_potential_eV": "The film's work function less the substrate's, on the bare faces that join."}, "search": ["the learned potential PET-MAD, with D3's dispersion, relaxed 30 placings of 3 pairs of endings, and has a work of separation of 3.58 J/m² for this one", "CoGe₂ ends, before relaxing and in one cell of its face, in CoGe, CoGe₂ at 0.4 Å, Ge at 0.7 Å, CoGe at 2.1 Å", "Zr₅Si₃ ends, before relaxing and in one cell of its face, in Zr₂, Zr₂ at 0.5 Å, Si₂ at 0.9 Å, Si₂ at 2.5 Å"], "other_endings": ["in the same DFT with Zr₅Si₃ ending in Si₂, Zr₂ at 0.4 Å, Zr₂ at 0.9 Å, Zr₂Si₂ at 2.7 Å, which ranks 0.53 J/m² behind: contact potential −0.36 eV and work of separation 2.94 J/m²", "in the same DFT with Zr₅Si₃ ending in Zr₂Si₂, Zr₂ at 1.8 Å, Zr₂ at 2.3 Å, Si₂ at 2.7 Å, which ranks 0.78 J/m² behind: contact potential −1.09 eV and work of separation 2.74 J/m²"], "bonding": "shortest distance across 2.44 Å (Si–Co, the film's atom first); contacts within 1.17 times their covalent radii and 0.7 Å of both atoms' shortest: Si–Co 2.3 per nm² at 2.44–2.47 Å, Zr–Co 5.8 per nm² at 2.50–3.15 Å, Zr–Ge 19.6 per nm² at 2.63–3.28 Å", "structure": {"cell_A": [[5.582, 0.0, 0.0], [0.0, 15.5, 0.0], [0.0, 0.0, 38.4]], "symbols": "Ge Co Ge Ge Co Ge Ge Co Ge Ge Co Ge Ge Co Ge Ge Co Ge Ge Co Ge Ge Co Ge Ge Co Ge Ge Co Ge Ge Co Ge Ge Co Ge Ge Co Ge Ge Co Ge Ge Co Ge Ge Co Ge Ge Co Ge Ge Co Ge Ge Co Ge Ge Co Ge Ge Co Ge Ge Co Ge Ge Co Ge Ge Co Ge Zr Zr Si Si Zr Zr Zr Zr Si Si Si Si Zr Zr Zr Zr Zr Zr Si Si Zr Zr Zr Zr Si Si Si Si Zr Zr Zr Zr Zr Zr Si Si Zr Zr Zr Zr Si Si Si Si Zr Zr Zr Zr Zr Zr Si Si Zr Zr Zr Zr Si Si Si Si Zr Zr Zr Zr", "substrate_atoms": 72, "positions_from_the_learned_potential_A": [[1.52, 4.34, 7.17], [0.05, 2.55, 7.5], [4.19, 0.6, 7.4], [1.39, 0.56, 7.44], [2.77, 6.34, 7.6], [4.48, 4.68, 7.64], [0.82, 6.12, 8.96], [2.78, 4.53, 9.39], [4.18, 2.55, 9.35], [1.43, 2.55, 9.38], [2.79, 0.57, 9.5], [3.66, 6.81, 9.71], [4.71, 0.32, 10.97], [5.58, 6.55, 11.26], [4.17, 4.56, 11.31], [1.37, 4.58, 11.32], [5.57, 2.58, 11.36], [1.91, 1.08, 11.68], [3.67, 2.38, 12.86], [0.02, 0.87, 13.16], [4.19, 6.6, 13.28], [1.38, 6.56, 13.29], [2.78, 4.63, 13.31], [0.88, 3.13, 13.63], [4.69, 4.41, 14.85], [2.82, 2.9, 15.1], [1.4, 0.82, 15.12], [4.18, 0.89, 15.06], [5.54, 6.56, 15.38], [1.87, 5.1, 15.81], [3.59, 6.34, 17.14], [0.1, 4.97, 17.73], [1.58, 2.72, 17.05], [4.37, 2.84, 16.98], [0.01, 0.74, 17.06], [0.66, 7.41, 17.42], [4.31, 12.09, 7.17], [2.84, 10.3, 7.5], [1.4, 8.35, 7.4], [4.18, 8.31, 7.44], [5.56, 14.09, 7.6], [1.69, 12.43, 7.64], [3.61, 13.87, 8.96], [5.57, 12.28, 9.39], [1.39, 10.3, 9.35], [4.22, 10.3, 9.38], [0.0, 8.32, 9.5], [0.87, 14.56, 9.71], [1.91, 8.07, 10.97], [2.78, 14.3, 11.26], [1.38, 12.31, 11.31], [4.16, 12.33, 11.32], [2.78, 10.33, 11.36], [4.7, 8.83, 11.68], [0.89, 10.09, 12.87], [2.79, 8.57, 13.25], [1.39, 14.35, 13.19], [4.23, 14.34, 13.19], [0.01, 12.37, 13.3], [3.7, 10.82, 13.59], [1.95, 12.14, 14.77], [0.04, 10.57, 15.06], [4.09, 8.56, 15.36], [1.36, 8.6, 15.18], [2.8, 14.41, 15.08], [4.77, 12.87, 15.53], [0.89, 14.07, 16.86], [2.87, 12.73, 16.95], [4.34, 10.67, 17.04], [1.52, 10.69, 17.0], [2.84, 8.67, 17.73], [3.56, 15.0, 17.22], [3.07, 8.68, 31.19], [0.28, 12.68, 31.19], [3.08, 13.72, 31.23], [0.28, 7.65, 31.23], [3.07, 11.68, 29.55], [0.28, 9.69, 29.55], [4.47, 14.56, 28.93], [1.68, 14.56, 28.94], [0.29, 12.19, 28.58], [3.07, 9.18, 28.58], [3.07, 13.05, 27.03], [0.29, 8.32, 27.03], [4.47, 10.69, 26.64], [1.68, 10.68, 26.63], [0.28, 13.57, 26.1], [3.07, 7.8, 26.1], [3.08, 12.65, 24.32], [0.28, 8.72, 24.32], [3.08, 9.85, 24.32], [0.28, 11.52, 24.32], [3.08, 7.8, 22.57], [0.28, 13.58, 22.57], [4.46, 10.68, 22.02], [1.67, 10.68, 22.03], [0.32, 8.3, 21.63], [3.06, 13.08, 21.59], [3.06, 9.13, 20.09], [0.28, 12.19, 20.12], [4.52, 6.84, 19.68], [1.74, 6.77, 19.74], [0.24, 9.64, 19.21], [3.01, 11.62, 19.21], [3.07, 0.93, 31.19], [0.28, 4.93, 31.19], [3.08, 5.97, 31.23], [0.28, 15.4, 31.23], [3.07, 3.93, 29.55], [0.28, 1.94, 29.55], [4.47, 6.81, 28.93], [1.68, 6.81, 28.94], [0.29, 4.44, 28.58], [3.07, 1.43, 28.58], [3.07, 5.3, 27.03], [0.29, 0.57, 27.03], [4.47, 2.94, 26.64], [1.68, 2.93, 26.63], [0.28, 5.82, 26.1], [3.07, 0.05, 26.1], [3.08, 4.9, 24.32], [0.28, 0.97, 24.32], [3.08, 2.1, 24.32], [0.28, 3.77, 24.32], [3.07, 0.05, 22.56], [0.29, 5.83, 22.58], [4.47, 2.94, 22.02], [1.67, 2.97, 22.01], [0.32, 0.55, 21.59], [3.14, 5.31, 21.61], [3.04, 1.45, 20.13], [0.26, 4.49, 20.08], [4.51, 14.56, 19.63], [1.72, 14.57, 19.51], [0.23, 1.99, 19.24], [3.04, 3.99, 19.13]], "relaxed_positions_A": [[1.52, 4.34, 7.17], [0.05, 2.55, 7.5], [4.19, 0.6, 7.4], [1.39, 0.56, 7.44], [2.77, 6.34, 7.6], [4.48, 4.68, 7.64], [0.82, 6.12, 8.96], [2.78, 4.53, 9.39], [4.18, 2.55, 9.35], [1.43, 2.55, 9.38], [2.79, 0.57, 9.5], [3.66, 6.81, 9.71], [4.71, 0.32, 10.97], [5.58, 6.55, 11.26], [4.17, 4.56, 11.31], [1.37, 4.58, 11.32], [5.57, 2.58, 11.36], [1.91, 1.08, 11.68], [3.67, 2.36, 12.87], [0.02, 0.86, 13.17], [4.2, 6.57, 13.3], [1.38, 6.54, 13.3], [2.78, 4.59, 13.36], [0.87, 3.11, 13.64], [4.69, 4.38, 14.88], [2.81, 2.85, 15.15], [1.41, 0.8, 15.13], [4.17, 0.85, 15.08], [5.56, 6.51, 15.42], [1.88, 5.07, 15.82], [3.62, 6.29, 17.14], [0.12, 4.93, 17.73], [1.56, 2.7, 17.08], [4.36, 2.82, 17.02], [0.01, 0.69, 17.08], [0.7, 7.34, 17.45], [4.31, 12.09, 7.17], [2.84, 10.3, 7.5], [1.4, 8.35, 7.4], [4.18, 8.31, 7.44], [5.56, 14.09, 7.6], [1.69, 12.43, 7.64], [3.61, 13.87, 8.96], [5.57, 12.28, 9.39], [1.39, 10.3, 9.35], [4.22, 10.3, 9.38], [0.0, 8.32, 9.5], [0.87, 14.56, 9.71], [1.91, 8.07, 10.97], [2.78, 14.3, 11.26], [1.38, 12.31, 11.31], [4.16, 12.33, 11.32], [2.78, 10.33, 11.36], [4.7, 8.83, 11.68], [0.89, 10.07, 12.88], [2.79, 8.55, 13.24], [1.39, 14.32, 13.2], [4.23, 14.32, 13.2], [0.01, 12.32, 13.33], [3.7, 10.78, 13.6], [1.95, 12.11, 14.8], [0.05, 10.56, 15.12], [4.1, 8.53, 15.37], [1.38, 8.57, 15.2], [2.8, 14.35, 15.11], [4.76, 12.83, 15.57], [0.93, 14.06, 16.84], [2.87, 12.69, 17.0], [4.33, 10.61, 17.08], [1.51, 10.66, 17.05], [2.87, 8.62, 17.72], [3.59, 14.93, 17.24], [3.07, 8.65, 31.25], [0.27, 12.65, 31.25], [3.07, 13.69, 31.29], [0.27, 7.61, 31.29], [3.07, 11.65, 29.61], [0.28, 9.66, 29.61], [4.46, 14.53, 28.99], [1.67, 14.53, 29.0], [0.28, 12.15, 28.64], [3.07, 9.15, 28.64], [3.07, 13.01, 27.09], [0.28, 8.29, 27.09], [4.46, 10.65, 26.7], [1.67, 10.65, 26.69], [0.28, 13.54, 26.16], [3.07, 7.77, 26.16], [3.07, 12.62, 24.38], [0.28, 8.68, 24.38], [3.07, 9.81, 24.38], [0.28, 11.49, 24.38], [3.08, 7.75, 22.62], [0.29, 13.54, 22.62], [4.46, 10.64, 22.05], [1.67, 10.65, 22.07], [0.31, 8.27, 21.69], [3.06, 13.04, 21.65], [3.03, 9.1, 20.14], [0.27, 12.16, 20.14], [4.5, 6.81, 19.71], [1.73, 6.74, 19.79], [0.23, 9.6, 19.26], [3.02, 11.61, 19.26], [3.07, 0.9, 31.25], [0.27, 4.9, 31.25], [3.07, 5.94, 31.29], [0.27, 15.36, 31.29], [3.07, 3.9, 29.61], [0.28, 1.91, 29.61], [4.46, 6.78, 28.99], [1.67, 6.78, 29.0], [0.28, 4.4, 28.64], [3.07, 1.4, 28.64], [3.07, 5.26, 27.09], [0.28, 0.54, 27.09], [4.46, 2.9, 26.7], [1.67, 2.9, 26.69], [0.28, 5.79, 26.16], [3.07, 0.02, 26.16], [3.07, 4.87, 24.38], [0.28, 0.93, 24.38], [3.07, 2.06, 24.38], [0.28, 3.74, 24.38], [3.09, 0.02, 22.62], [0.3, 5.79, 22.62], [4.46, 2.88, 22.06], [1.67, 2.94, 22.05], [0.34, 0.51, 21.66], [3.15, 5.27, 21.67], [3.01, 1.4, 20.16], [0.23, 4.46, 20.13], [4.5, 14.54, 19.68], [1.72, 14.54, 19.52], [0.22, 1.95, 19.28], [3.02, 3.95, 19.18]], "largest_force_eV_per_A": 0.011}, "run_times": ["structure search with the learned potential PET-MAD and D3 (136 atoms): 235 s on 16 vCPUs (Intel Xeon).", "r²SCAN+rVV10 relaxation of a slab in our DFT code, 7 runs (64 to 136 atoms): 38 to 769 s each on 16 vCPUs (AMD EPYC, Intel Xeon).", "r²SCAN+rVV10 single point of a slab in our DFT code, 7 runs (64 to 136 atoms): 41 to 316 s each on 16 vCPUs (AMD EPYC, Intel Xeon)."]}